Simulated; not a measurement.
{"title": "Later ligand exchange, on hydroxylated β-Ga₂O₃(010), with 5.8 terminal OH and 5.8 bridging OH per nm²: first GaMe₃ binds at O–H and loses Me as CH₄; then the grafted group loses Me as CH₄ to another O–H; and in this step the grafted group loses Me as CH₄ to another O–H", "sort": "later ligand exchange", "process": "Steps of this sort occur in a precursor's half-cycle of atomic layer deposition. These molecules and this surface are one of many combinations that were calculated for comparison, and need not be a working process.", "equation": "O–H* + (O)₂GaMe* → (O)₃Ga* + CH₄", "notation": "A star marks what is bound to the surface. The atoms before a grafted atom count the surface's hydrogens that its ligands have taken, and it may be bonded to more. Me is methyl.", "surface": "hydroxylated β-Ga₂O₃(010), with 5.8 terminal OH and 5.8 bridging OH per nm², carrying the product of O–H* + GaMe₃ → O–GaMe₂* + CH₄, and then of O–H* + O–GaMe₂* → (O)₂GaMe* + CH₄. Its Ga atom is bonded to two O and two OH of the face's own", "molecules": ["GaMe₃, trimethylgallium (TMGa)", "CH₄, methane"], "series": [{"series": "on several surfaces: first GaMe₃ binds at X–H and loses Me as CH₄; then the grafted group loses Me as CH₄ to another X–H; and in this step the grafted group loses Me as CH₄ to another X–H", "what_changes": "the surface", "here": "hydroxylated β-Ga₂O₃(010), with 5.8 terminal OH and 5.8 bridging OH per nm²"}, {"series": "on hydroxylated β-Ga₂O₃(010), with 5.8 terminal OH and 5.8 bridging OH per nm²: first GaL₃ binds at O–H and loses L as HL; then the grafted group loses L as HL to another O–H; and in this step the grafted group loses L as HL to another O–H", "what_changes": "the ligand L", "here": "Me"}, {"series": "on hydroxylated β-Ga₂O₃(010), with 5.8 terminal OH and 5.8 bridging OH per nm²: GaMe₃ loses one Me after another, the first as it arrives from the gas", "what_changes": "the number of ligands already lost", "here": 2}], "method": {"slab": "The slab was cut from the bulk crystal, with 6 planes, of which the lowest 2 are held. Water was split on it, at places that were sought with the learned potential PET-MAD and ranked in r²SCAN+rVV10. Its back has the same ending, which is held too. The cell has r²SCAN+rVV10's own lattice constants. For this record DFT relaxed all but the 64 held atoms of the slab's 171 (Ga₄₉CH₃₃O₈₈), in a periodic cell of 11.59 by 12.21 Å at 104° (1.37 nm²) that is 27.5 Å high.", "dft": "Plane-wave PAW DFT in our DFT code, with a cutoff of 540 eV (around which the plane waves fade out), the Γ point alone, Gaussian smearing of 0.01 eV and a dipole correction. Each gas is one molecule in a box, at the same cutoff. Structures were converged on r²SCAN+rVV10's own forces, to 0.03 eV/Å unless a doubt says otherwise, by our optimiser, in which a learned potential only chooses the next point. Each energy is then a single point with a search for lower electronic states, magnetic ones included. The values in HSE06-D3(BJ), rev-vdW-DF2, RPBE and ωB97M-V are such single points on r²SCAN+rVV10's structures, and not those methods' own minima or saddles. RPBE has no dispersion term, so can put a state that dispersion binds, as it does a large adsorbed molecule, far too high.", "search": "Paths were searched with the potential PET-MAD (PET-MAD-S 1.6, learned from r²SCAN without spin), with D3(BJ) added. From 8 choices of reacting atoms it relaxed 211 poses with the bonds half made, tried to climb from 32 of them to saddles, and drove the bonds from 20 other starts, and found 40 paths, repeats included. The choices were of these sorts: at an OH bonded to two Ga, with that group's own hydrogen; at an OH bonded to two Ga, with the proton of a neighbour, an OH bonded to two Ga; at an O atom bonded to four Ga, with the proton of a neighbour, an OH bonded to two Ga. A second learned potential made 158 further searches for saddles. The path that is given began as the second potential's proposal. 9 of the lowest paths were then tried in DFT. The record gives one that runs downhill from the gas if there is one, and otherwise the lowest, preferring those without side reactions. Each saddle has a negative curvature in DFT, and was followed down on both sides. A lower path, or another reaction altogether, may exist.", "zero_point_terms": "They are harmonic, from the vibrations of 12 atoms at and around the reacting bonds, with all the others held. Each is for r²SCAN+rVV10's own states, and needn't suit a method whose value is between others.", "warnings": "The optimiser's points go through the program's interface for dynamics, which can warn of a trajectory's energy whenever the search jumps to an unrelated structure. A real change of electronic state at a given structure shows against its single point, and is then listed as a doubt."}, "known_errors": ["This sort of step missed our check against measurements. Against 4 measured apparent activation energies, of silanes with silica's OH and of water with Al–CH₃, with zero-point terms added, r²SCAN+rVV10 was off by 0.27 eV on average (31% of their mean size), and too low in 2. On the same structures the error was 0.26 eV (30%) in HSE06-D3(BJ), 0.28 eV (33%) in rev-vdW-DF2, 0.48 eV (56%) in RPBE. Of 5 differences over 0.3 eV between those cases, r²SCAN+rVV10 had the right sign in 3, and was off by 0.45 eV (55%) on average. One reference was measured in supercritical CO₂, and one is our slope through two measured rates. No barrier of a metal precursor, or on a nitride, was checked. As a rough test of energies, one molecule's ligand exchanges in r²SCAN+rVV10 released this share of a whole cycle's measured heat, which includes the film's condensation: 72% for Al₂O₃.", "In 97 random steps of this kind, searched with one potential, a second search with twice the tries found a path more than 0.1 eV lower, or one with no barrier, in 16, where barriers averaged 0.9 eV. Three slower ones hadn't ended, and neither search can find a mechanism that wasn't among its routes.", "On our structures, mostly of non-metals, VASP's single points repeated 133 of r²SCAN+rVV10's barriers to 0.008 eV on average (1% of their mean size), and 159 reaction energies to 0.012 eV (1%). A finer k-mesh moved such values by under 0.01 eV on average (under 1%), and by 0.17 eV at most.", "Energies are electronic ones, extrapolated to no smearing, with no zero-point, thermal or entropy terms and no spin–orbit coupling. They hold for this slab and coverage, and the slab's size wasn't varied for this case."], "reacting_bonds": {"site_and_mechanism": "at an OH bonded to two Ga, with that group's own hydrogen", "bonds_to_form": ["H166–C168"], "bonds_to_break": ["O153–H166", "Ga167–C168"]}, "outcome": "One saddle was found on the path.", "values": [{"quantity": "barrier", "definition": "The energy of the saddle less that of the surface before the step. The path itself starts 0.03 eV above the latter, and no barrier between those two was calculated.", "eV": {"r²SCAN+rVV10": 1.56, "HSE06-D3(BJ)": 1.61, "rev-vdW-DF2": 1.56, "RPBE": 1.49, "ωB97M-V": 1.75}, "agreement": "The slab's 4 methods with dispersion span 0.19 eV, or 12% of r²SCAN+rVV10's value.", "zero_point_term_to_add_eV": {"r²SCAN+rVV10": -0.14}}, {"quantity": "reverse barrier", "definition": "The energy of the saddle less that of the path's end.", "eV": {"r²SCAN+rVV10": 1.19, "HSE06-D3(BJ)": 1.21, "rev-vdW-DF2": 1.23, "RPBE": 1.24, "ωB97M-V": 1.34}, "agreement": "The slab's 4 methods with dispersion span 0.15 eV, or 13% of r²SCAN+rVV10's value.", "zero_point_term_to_add_eV": {"r²SCAN+rVV10": -0.12}}, {"quantity": "reaction energy", "definition": "The energy of the products apart less that of the surface before the step. It's negative where the step releases energy. The surface after was relaxed from this path's end, and may not be in its lowest form.", "eV": {"r²SCAN+rVV10": 0.62, "HSE06-D3(BJ)": 0.63, "rev-vdW-DF2": 0.52, "RPBE": 0.09, "ωB97M-V": 0.66}, "agreement": "The slab's 4 methods with dispersion agree on the sign, and span 0.14 eV, or 23% of r²SCAN+rVV10's value. RPBE, without dispersion, has the same sign as r²SCAN+rVV10.", "zero_point_term_to_add_eV": {"r²SCAN+rVV10": -0.06}}, {"quantity": "reaction energy before anything leaves", "definition": "The energy of the path's end less that of the surface before the step.", "eV": {"r²SCAN+rVV10": 0.38, "HSE06-D3(BJ)": 0.39, "rev-vdW-DF2": 0.33, "RPBE": 0.26, "ωB97M-V": 0.41}, "agreement": "The slab's 4 methods with dispersion agree on the sign, and span 0.08 eV, or 21% of r²SCAN+rVV10's value. RPBE, without dispersion, has the same sign as r²SCAN+rVV10.", "zero_point_term_to_add_eV": {"r²SCAN+rVV10": -0.02}}, {"quantity": "desorption energy of what leaves", "definition": "The energy of the products apart less that of the path's end. It includes the surface's relaxation afterwards, and no barrier to it was searched for.", "eV": {"r²SCAN+rVV10": 0.25, "HSE06-D3(BJ)": 0.24, "rev-vdW-DF2": 0.19, "RPBE": -0.17, "ωB97M-V": 0.25}, "agreement": "The slab's 4 methods with dispersion agree on the sign, and span 0.06 eV, or 24% of r²SCAN+rVV10's value. RPBE, without dispersion, has the opposite sign to r²SCAN+rVV10.", "zero_point_term_to_add_eV": {"r²SCAN+rVV10": -0.04}}], "rate_constants": {"about": "log₁₀ of rates in s⁻¹ over one saddle at one site, by harmonic transition-state theory. Each takes its method's energies, and r²SCAN+rVV10's quantum vibrations of the atoms that the zero-point terms cover, with those under 50 cm⁻¹ raised to that. The spread is that of the methods with dispersion. It isn't the whole error, since tunnelling, other paths, anharmonic motion and the other atoms' entropy are left out. None is given where a barrier is too low for the theory, or from a molecule that the method binds by under 3kT. They haven't been checked against measurements, and aren't rates of growth or etching.", "tables": [{"of": "From the surface before the step over the saddle.", "rates": [{"celsius": 100, "log10_per_second": {"r²SCAN+rVV10": -6.8, "HSE06-D3(BJ)": -7.4, "rev-vdW-DF2": -6.8, "RPBE": -5.9, "ωB97M-V": -9.3}, "spread_in_decades": 2.5}, {"celsius": 200, "log10_per_second": {"r²SCAN+rVV10": -2.7, "HSE06-D3(BJ)": -3.2, "rev-vdW-DF2": -2.7, "RPBE": -2.0, "ωB97M-V": -4.7}, "spread_in_decades": 2.0}, {"celsius": 300, "log10_per_second": {"r²SCAN+rVV10": 0.0, "HSE06-D3(BJ)": -0.4, "rev-vdW-DF2": 0.0, "RPBE": 0.6, "ωB97M-V": -1.7}, "spread_in_decades": 1.7}, {"celsius": 400, "log10_per_second": {"r²SCAN+rVV10": 1.9, "HSE06-D3(BJ)": 1.5, "rev-vdW-DF2": 1.9, "RPBE": 2.4, "ωB97M-V": 0.5}, "spread_in_decades": 1.4}]}, {"of": "Backwards from the path's end over the saddle. The molecule can desorb instead, so this doesn't rank gases by how readily they react.", "rates": [{"celsius": 100, "log10_per_second": {"r²SCAN+rVV10": -3.0, "HSE06-D3(BJ)": -3.4, "rev-vdW-DF2": -3.6, "RPBE": null, "ωB97M-V": -5.1}, "spread_in_decades": 2.1}, {"celsius": 200, "log10_per_second": {"r²SCAN+rVV10": 0.0, "HSE06-D3(BJ)": -0.3, "rev-vdW-DF2": -0.5, "RPBE": null, "ωB97M-V": -1.7}, "spread_in_decades": 1.7}, {"celsius": 300, "log10_per_second": {"r²SCAN+rVV10": 1.9, "HSE06-D3(BJ)": 1.7, "rev-vdW-DF2": null, "RPBE": null, "ωB97M-V": 0.6}}, {"celsius": 400, "log10_per_second": {"r²SCAN+rVV10": 3.3, "HSE06-D3(BJ)": 3.1, "rev-vdW-DF2": null, "RPBE": null, "ωB97M-V": 2.2}}]}]}, "notes": ["A separate search over sites and conformers found no product of this equation alone that lies more than 0.05 eV below this path's."], "states": {"about": "All of these are r²SCAN+rVV10's, unless a key names another method. An atom's number is its place in the cell, and a bonded neighbour is any atom within about 1.3 times the sum of the covalent radii, which at a saddle can be a mere contact. Energies count from the surface before the step, with any arriving gas far away. An imaginary wavenumber is from DFT's curvature along a direction that the optimiser's model gave, so its size is a lower limit. Stiff vibrations are the harmonic ones above 1300 cm⁻¹, of the atoms around the reacting bonds alone. A slab's gap and edges are those of the whole thin slab at its k-points, surface states and underside included, so they aren't the material's own. Where a molecule has no bound empty level, its LUMO is a state of its box. The dipole is the whole cell's, and is positive where its positive end is on top.", "in_order": [{"state": "the surface before the step", "is": "a minimum", "energy_eV": 0.0, "lengths_Å": {"H166–C168": 3.47, "O153–H166": 0.97, "Ga167–C168": 1.95}, "stiff_vibrations_per_cm": [1452, 1458, 3035, 3113, 3144, 3641, 3652], "bonded_neighbours_Å": {"O153": "H166 0.97, Ga126 1.89, Ga167 2.02", "H166": "O153 0.97", "Ga167": "C168 1.95, O136 1.96, O138 1.97, O153 2.02, O155 2.02", "C168": "H170 1.09, H169 1.09, H171 1.09, Ga167 1.95"}, "bader_charges_e": {"O153": -1.29, "H166": 0.6, "Ga167": 1.77, "C168": -0.38}, "gap_eV": {"r²SCAN+rVV10": 3.12, "HSE06-D3(BJ)": 4.13}, "band_edges_from_the_vacuum_eV": {"r²SCAN+rVV10": {"highest_filled": -6.73, "lowest_empty": -3.61}, "HSE06-D3(BJ)": {"highest_filled": -7.38, "lowest_empty": -3.25}}, "dipole_e_Å": -0.15}, {"state": "the path's start", "is": "a minimum", "energy_eV": 0.03, "lengths_Å": {"H166–C168": 2.81, "O153–H166": 0.96, "Ga167–C168": 1.95}}, {"state": "the saddle", "is": "a saddle", "energy_eV": 1.56, "lengths_Å": {"H166–C168": 1.37, "O153–H166": 1.31, "Ga167–C168": 2.22}, "angles_deg": {"O153–H166–C168": 160, "Ga167–C168–H166": 55}, "imaginary_wavenumber_per_cm": 1410, "stiff_vibrations_per_cm": [1301, 1407, 1444, 1697, 3019, 3088, 3126, 3795], "bonded_neighbours_Å": {"O153": "Ga126 1.89, Ga167 1.92", "H166": "C168 1.37, Ga167 1.83", "Ga167": "H166 1.83, O138 1.88, O136 1.90, O155 1.91, O153 1.92, C168 2.22", "C168": "H169 1.09, H170 1.09, H171 1.10, H166 1.37, Ga167 2.22"}, "bader_charges_e": {"O153": -1.29, "H166": 0.42, "Ga167": 1.92, "C168": -0.46}, "gap_eV": {"r²SCAN+rVV10": 3.19, "HSE06-D3(BJ)": 4.21}, "dipole_e_Å": 0.08}, {"state": "the path's end", "is": "a minimum", "energy_eV": 0.38, "lengths_Å": {"H166–C168": 1.09, "O153–H166": 3.58, "Ga167–C168": 3.6}, "bonded_neighbours_Å": {"O153": "Ga167 1.78, Ga126 1.89", "H166": "C168 1.09", "Ga167": "O153 1.78, O155 1.87, O136 1.88, O138 1.88", "C168": "H171 1.09, H169 1.09, H166 1.09, H170 1.09"}, "bader_charges_e": {"O153": -1.25, "H166": -0.01, "Ga167": 1.9, "C168": -0.01}, "gap_eV": {"r²SCAN+rVV10": 3.45, "HSE06-D3(BJ)": 4.67}, "dipole_e_Å": -0.05}, {"state": "the surface after the step", "is": "a minimum", "stiff_vibrations_per_cm": [3790], "bonded_neighbours_Å": {"O153": "Ga167 1.78, Ga126 1.89", "Ga167": "O153 1.78, O155 1.87, O136 1.87, O138 1.88"}, "bader_charges_e": {"O153": -1.25, "Ga167": 1.9}, "gap_eV": {"r²SCAN+rVV10": 3.44, "HSE06-D3(BJ)": 4.66}, "band_edges_from_the_vacuum_eV": {"r²SCAN+rVV10": {"highest_filled": -7.01, "lowest_empty": -3.57}, "HSE06-D3(BJ)": {"highest_filled": -7.86, "lowest_empty": -3.2}}, "dipole_e_Å": -0.1}, {"state": "the leaving gas", "is": "a molecule of CH₄", "lengths_Å": {"H166–C168": 1.09}, "bonded_neighbours_Å": {"H166": "C168 1.09", "C168": "H169 1.09, H171 1.09, H170 1.09, H166 1.09"}, "bader_charges_e": {"H166": -0.01, "C168": 0.02}, "homo_lumo_gap_eV": {"r²SCAN+rVV10": 9.74, "HSE06-D3(BJ)": 10.18}}]}, "structures": {"about": "Positions in Å of the reacting groups and the atoms that hold them, with the vacuum along +z. The slab is periodic in its plane, so two bonded atoms may be printed a cell apart. The minima and saddles are r²SCAN+rVV10's.", "the path's start": "Ga126 8.90 3.93 15.43; O136 11.54 6.04 15.79; O138 8.73 5.79 15.77; O153 10.16 3.88 16.91; O155 10.25 7.93 16.98; H166 9.84 3.46 17.71; Ga167 10.11 5.95 17.12; C168 9.98 5.92 19.07; H169 10.93 6.28 19.49; H170 9.21 6.61 19.38; H171 9.77 4.94 19.50", "the saddle": "Ga126 8.92 3.90 15.48; O136 11.62 6.03 15.69; O138 8.72 5.84 15.73; O153 10.10 3.95 16.96; O155 10.57 7.71 17.19; H166 9.77 4.52 18.09; Ga167 10.18 5.86 16.92; C168 9.58 5.50 19.02; H169 10.42 6.00 19.50; H170 8.72 6.18 18.99; H171 9.29 4.68 19.68", "the path's end": "Ga126 8.91 3.91 15.52; O136 11.65 6.01 15.62; O138 8.71 5.88 15.67; O153 9.97 4.06 17.08; O155 10.62 7.56 17.27; H166 7.93 6.58 18.59; Ga167 10.21 5.80 16.81; C168 7.57 7.60 18.48; H169 8.09 8.27 19.17; H170 7.73 7.94 17.46; H171 6.50 7.62 18.69"}, "run_times": ["search for the lowest product with the learned potential PET-MAD and D3(BJ), 3 runs (171 to 181 atoms): 447 to 780 s each on 16 vCPUs (AMD EPYC, Intel Xeon).", "first guesses at the step's saddles with the learned potential PET-MAD and D3(BJ), 3 runs (171 to 181 atoms): 530 to 1,178 s each on 16 vCPUs (AMD EPYC, Intel Xeon).", "relaxations with a learned potential, and not DFT, 3 runs (166 to 176 atoms): 17 to 55 s each on one shared H100.", "checks of the proposed structures with the learned potential PET-MAD and D3(BJ), 4 runs (171 to 181 atoms): 42 to 175 s each on 8 vCPUs (AMD EPYC).", "r²SCAN+rVV10 relaxation in our DFT code, with the learned potential PET-MAD choosing the steps, 15 runs (166 to 176 atoms): 39 to 75 s each on 16 vCPUs (AMD EPYC, Intel Xeon).", "r²SCAN+rVV10 single point in our DFT code, with a search for lower electronic states, 19 runs (166 to 176 atoms): 55 to 235 s each on 16 vCPUs (AMD EPYC, AMD EPYC 9755, Intel Xeon, Intel Xeon 6975P-C).", "r²SCAN+rVV10 relaxation of a molecule in our DFT code, with the learned potential PET-MAD choosing the steps, 3 runs (5 to 13 atoms): 15 to 51 s each on 8 vCPUs (AMD EPYC, Intel Xeon).", "r²SCAN+rVV10 single point of a molecule in our DFT code, with a search for lower electronic states, 3 runs (5 to 13 atoms): 17 to 38 s each on 8 vCPUs (AMD EPYC, Intel Xeon).", "search for the step's paths with the learned potential PET-MAD and D3(BJ) (171 atoms): 6,040 s on 16 vCPUs (AMD EPYC).", "searches for saddles and their ends with a learned potential, and not DFT, 3 runs (171 atoms): 27 to 217 s each on one shared H100.", "turning groups about their bonds, with no energies: 2 s on 4 vCPUs (AMD EPYC).", "r²SCAN+rVV10 search for saddles and their ends in our DFT code, with the learned potential PET-MAD choosing the steps (171 atoms): 3,204 s on 16 vCPUs (AMD EPYC).", "rev-vdW-DF2 single point of a molecule in our DFT code, with a search for lower electronic states (5 atoms): 11 s on 8 vCPUs (AMD EPYC).", "RPBE single point of a molecule in our DFT code, with a search for lower electronic states (5 atoms): 7 s on 8 vCPUs (AMD EPYC).", "HSE06-D3(BJ) single point of a molecule in our DFT code, with a search for lower electronic states (5 atoms): 12 s on 8 vCPUs (AMD EPYC).", "ωB97M-V single point of a molecule in our DFT code, with a search for lower electronic states (5 atoms): 30 s on 8 vCPUs (AMD EPYC).", "rev-vdW-DF2 single point in our DFT code, with a search for lower electronic states (171 atoms): 68 s on 16 vCPUs (AMD EPYC).", "RPBE single point in our DFT code, with a search for lower electronic states (171 atoms): 56 s on 16 vCPUs (Intel Xeon 6975P-C).", "HSE06-D3(BJ) single point in our DFT code, with a search for lower electronic states (171 atoms): 18 s on one H100.", "ωB97M-V single point in our DFT code, with a search for lower electronic states (171 atoms): 36 s on one H100.", "rev-vdW-DF2 single points on 3 structures in our DFT code, with a search for lower electronic states (171 atoms): 324 s on 16 vCPUs (Intel Xeon).", "RPBE single points on 3 structures in our DFT code, with a search for lower electronic states (171 atoms): 255 s on 16 vCPUs (Intel Xeon).", "HSE06-D3(BJ) single points on 3 structures in our DFT code, with a search for lower electronic states (171 atoms): 50 s on one H100.", "ωB97M-V single points on 3 structures in our DFT code, with a search for lower electronic states (171 atoms): 96 s on one H100.", "r²SCAN+rVV10 force constants by finite differences in our DFT code, 4 runs (166 to 171 atoms): 590 to 1,745 s each on 16 vCPUs (AMD EPYC, Intel Xeon).", "r²SCAN+rVV10 force constants by finite differences in our DFT code (5 atoms): 54 s on 8 vCPUs (AMD EPYC)."]}